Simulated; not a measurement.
{"formula": "Ti2AlC", "space_group": "P6_3/mmc", "property": "dilute substitutional solute", "of": {"solute": "Nb"}, "method": {"name": "r²SCAN supercell, relaxed in a fixed cell and corrected for its strain", "program": "dft", "known_error": "In pure non-magnetic metals, plain r²SCAN missed 22 measured heats of solution by 0.13 eV on average and up to 0.5, 32 changes of volume by 0.6 Å³ and up to 3.8, with transition metals' the worst, and 18 bindings with a vacancy by 0.07 eV and up to 0.2, and all three heats at saturation were 0.3 to 0.7 eV too high; no compound was checked."}, "notes": ["One atom of Nb took the place of one of Ti or Al or C in a supercell of 96 atoms that repeats every 10.6 Å, and the atoms were relaxed in the fixed cell. Each of three unlike sites was calculated."], "caution": "Some of these results are doubtful; see the notes after them.", "values": {"replaces": "Ti", "heat_of_solution_from_its_element_eV": -0.37, "chemical_potential_of_the_replaced_atom_for_that_heat_from_its_element_eV": -0.66, "heat_of_solution_at_saturation_eV": 0.05, "change_of_volume_Å3_per_solute_atom": 0.0, "strongest_binding_with_a_neighbouring_vacancy_that_is_not_rare_at_that_chemical_potential_eV": -0.08, "that_vacancy_is_of": "C"}, "structure": {"cell": {"a": 3.055, "c": 13.717}, "sites": [["Ti", "4f", "1/3", "2/3", 0.5834], ["Al", "2c", "1/3", "2/3", 0.25], ["C", "2a", 0, 0, 0]], "relaxed_in": "r²SCAN", "starting_structure": "a calculated one from the Materials Project"}, "ground_state": {"method": "r²SCAN", "program": "dft", "energy_above_hull_meV_per_atom": 0, "magnetic_order": "none"}, "notes_on_the_results": {"notes": ["Its heat of solution on Ti is −0.37 eV, counted from bcc Nb (space group Im-3m), so dissolving it gives off heat. That is for the growth of the host that favours the solute most, with a chemical potential, counted from the element at 0 K, of −0.66 eV for Ti, in equilibrium with solid TiAl₂ from the Materials Project and solid Ti₃AlC₂ from the Materials Project. The heat would be 0.95 eV on Al and 3.22 eV on C, in the growth that favours each. So those differences needn't be site preferences. The Nb prefers the site of Ti to that of Al by 1.78 eV where the host is grown poorest in Ti, the site of Ti to that of Al by 0.82 eV where it is poorest in Al, and the site of Ti to that of Al by 0.92 eV where it is poorest in C. At saturation the heat on Ti is 0.05 eV, with chemical potentials, counted from the elements at 0 K, of −0.24 eV for Nb and −0.48 eV for Ti, in equilibrium with solid NbAl₃ from the Materials Project, solid Nb₂Al from the Materials Project and solid Ti₃AlC₂ from the Materials Project. The higher the heat at saturation, the less dissolves.", "With the Nb on Ti, relaxing moves the nearest atoms: 3 C by 0.02 Å outwards. The Nb ends 0.05 Å off the site, and as nearest neighbours has 3 C at 2.15 Å. By the cell's stress and the host's bulk modulus, each atom of Nb would hardly change the crystal's volume, by 0.0 Å³. The Nb has next to no moment.", "On Al the Nb would change the volume by −1.3 Å³, has a moment of 0.31 μB, and has 6 Ti at 2.88 Å and 6 Al at 3.05 Å.", "Its binding energy with a vacancy of C at 2.10 Å is −0.08 eV, so they repel. There the Nb, which is on Ti, moves 0.02 Å away from the empty site. With other neighbours it is 0.18 eV for Ti at 2.89 Å, 0.09 eV for Ti at 3.06 Å and −0.08 eV for Al at 2.89 Å. Each is counted from the solute and the vacancy in cells of their own, with every cell corrected for its strain. A lone vacancy takes 1.85 eV on C, 2.66 eV on Al and 4.83 eV on Ti, in the growth for which the heat of solution is given. The vacancies' order may differ at other chemical potentials. No other form of a vacancy was sought, such as one in which another element's atom has moved in or two neighbours have bonded, and that can be much cheaper. A kind that takes over 0.3 eV more than the cheapest is rare, and its binding doesn't count. Some of the cells behind the other figures, with a vacancy of Al, have moments that the real crystal may lack, though those largely cancel. Where a pair has such moments and its lone vacancy has none, its binding may be too high by what they gain.", "With the Nb on C, a check fails. Of the 53 atoms over 5.3 Å away, it moves 1 by more than the 0.5 Å that is allowed. The largest such move is Al's 1.11 Å, so the supercell may be too small for it, or the crystal unstable. That bears only on a much dearer site's figure.", "No site between the atoms was calculated. From the site of C, the Nb moved 2.0 Å and drove one Ti 2.5 Å from its own, so the figures for that site are for a rearranged form, and not for a plain substitution. Each cell without a vacancy was relaxed again after the Nb had been pushed 0.3 Å off its place, so that no symmetry could hold it. That lowered the cell's energy by 3.61 eV for the lone Nb on C, and the results above are for that form. The cells with a vacancy kept their starting symmetry. A lower form may still have been missed. Zero-point motion and the entropy of vibrations are left out."]}, "run_times": {"this_property": ["Choice of a supercell: 2 s on 16 vCPUs (Intel Xeon).", "r²SCAN single point, 4 runs: from 13 s (8 atoms, 2,160 k-points) to 7.3 min (95 atoms, 18 k-points, spin-polarised) on 4 vCPUs, summing to 8.0 min.", "r²SCAN single point, 24 runs: from 60 s to 17 min (both of those: 95 atoms, 18 k-points, spin-polarised) on 16 vCPUs, summing to 1.9 h.", "r²SCAN single point (95 atoms, 180 k-points, spin-polarised): 19 min on 32 vCPUs (Intel Xeon).", "r²SCAN relaxation in a fixed cell, 24 runs (18 k-points): from 36 s (95 atoms, 4 steps) to 24 min (96 atoms, spin-polarised, 8 steps) on 16 vCPUs, summing to 97 min.", "r²SCAN relaxation in a fixed cell, 2 runs (18 k-points): 7.4 min (95 atoms, 5 steps) and 8.0 min (96 atoms, 4 steps) on 4 vCPUs (Intel Xeon).", "Together these used 68 vCPU-hours.", "Its runs, timed or not, include those on the perfect crystal, but not any shared ones behind its elements' energies and its competing phases."]}}